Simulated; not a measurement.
{"formula": "SrSeO3", "space_group": "P2_1/c", "property": "phonon spectrum", "method": {"name": "harmonic phonons by finite displacements in r²SCAN+rVV10", "program": "The DFT code for the forces and phonopy 4.13 for the interpolation, with our own scripts for the force constants and sums", "known_error": "In our tests of r²SCAN on insulators without moments, the highest optical frequency at Γ, without any longitudinal shift, was typically 1.3% from the measured one (91 crystals) and the entropy at 298 K 1.2% (62), with nine in ten within about 6 and 4%, but one soft polar mode was 30% too low."}, "notes": ["The force constants are from frozen waves at 8 distinct wavevectors, on a superlattice that is at least 11 Å across.", "The LO–TO splitting is from Born charges and ε∞ found by perturbation theory with r²SCAN.", "The optical frequencies at Γ are without the shift of the longitudinal modes.", "The sums over the modes are given whether or not the crystal survives to each temperature, and leave out anharmonicity and thermal expansion.", "An instability between the calculated wavevectors could be missed, as could a weak one to a uniform strain.", "The Debye temperature is that of a Debye spectrum with the same mean frequency, and can lie far from the usual one, which rests on the sound waves.", "The dispersion's lines are in the reciprocal axes of the conventional cell, and run from Γ up to the wave that doubles the primitive cell. A point with * is interpolated, which is least sure for the lowest branches, and can make a real mode imaginary. At ζ = 0 the longitudinal modes have their shift for that direction.", "Wavevectors q are in the reciprocal axes of the conventional cell.", "The remaining notes are on the crystal's structure and ground state.", "The gap in r²SCAN+rVV10 is typically 20 to 30% too narrow, by our tests."], "caution": "Some of these results are doubtful; see the notes after them.", "structure": {"cell": {"a": 5.706, "b": 6.486, "c": 8.132, "beta": 95.38}, "sites": [["Sr", "4e", 0.1454, 0.215, 0.1746], ["Se", "4e", 0.3424, 0.6927, 0.0823], ["O", "4e", 0.0966, 0.6584, 0.5973], ["O", "4e", 0.3539, -0.0628, 0.7657], ["O", "4e", 0.2296, 0.5087, 0.9479]], "relaxed_in": "r²SCAN+rVV10", "starting_structure": "a calculated one from the Alexandria database"}, "values": {"has_imaginary_modes": null, "highest_frequency_cm-1": 821, "optical_frequencies_at_gamma_cm-1": [39, 57, 70, 82, 82, 84, 91, 103, 106, 117, 126, 127, 133, 134, 136, 136, 154, 156, 163, 175, 187, 187, 196, 198, 206, 207, 215, 219, 219, 244, 259, 265, 271, 375, 379, 384, 394, 401, 412, 423, 432, 434, 438, 455, 461, 686, 689, 699, 708, 720, 726, 737, 746, 787, 797, 799, 799], "highest_longitudinal_frequency_at_gamma_cm-1": 821, "frequencies_at_zone_boundary_cm-1": {"q = (0, 1/2, 0)": [10, 10, 44, 44, 69, 69, 85, 85, 96, 96, 115, 115, 126, 126, 130, 130, 134, 134, 153, 153, 160, 160, 179, 179, 185, 185, 203, 203, 211, 211, 222, 222, 244, 244, 278, 278, 376, 376, 390, 390, 406, 406, 421, 421, 447, 447, 466, 466, 694, 694, 713, 713, 734, 734, 753, 753, 782, 782, 813, 813], "q = (1/2, 0, 0)": [36, 39, 47, 57, 65, 68, 77, 81, 96, 98, 102, 114, 114, 119, 121, 123, 128, 141, 147, 157, 163, 170, 178, 179, 182, 192, 199, 209, 213, 215, 221, 227, 246, 247, 279, 287, 377, 379, 390, 392, 394, 407, 424, 436, 437, 450, 462, 468, 692, 707, 709, 715, 718, 721, 734, 738, 788, 797, 799, 814], "q = (1/2, 0, 1/2)": [38, 38, 57, 57, 64, 64, 77, 77, 106, 106, 110, 110, 113, 113, 123, 123, 136, 136, 147, 147, 165, 165, 174, 174, 184, 184, 209, 209, 213, 213, 223, 223, 245, 245, 282, 282, 375, 375, 385, 385, 414, 414, 426, 426, 447, 447, 462, 462, 695, 695, 709, 709, 729, 729, 738, 738, 795, 795, 805, 805], "q = (0, 1/2, 1/2)": [41, 41, 44, 44, 72, 72, 92, 92, 93, 93, 108, 108, 124, 124, 124, 124, 136, 136, 153, 153, 163, 163, 171, 171, 187, 187, 211, 211, 214, 214, 219, 219, 243, 243, 276, 276, 376, 376, 382, 382, 414, 414, 421, 421, 444, 444, 467, 467, 701, 701, 706, 706, 726, 726, 757, 757, 782, 782, 814, 814], "q = (0, 0, 1/2)": [42, 42, 46, 46, 54, 54, 85, 85, 90, 90, 102, 102, 113, 113, 124, 124, 133, 133, 155, 155, 159, 159, 187, 187, 191, 191, 204, 204, 215, 215, 223, 223, 251, 251, 269, 269, 381, 381, 383, 383, 422, 422, 431, 431, 436, 436, 458, 458, 687, 687, 712, 712, 727, 727, 767, 767, 796, 796, 802, 802], "q = (1/2, 1/2, 0)": [53, 53, 64, 64, 75, 75, 82, 82, 98, 98, 107, 107, 117, 117, 128, 128, 133, 133, 153, 153, 157, 157, 175, 175, 188, 188, 201, 201, 214, 214, 223, 223, 246, 246, 284, 284, 376, 376, 387, 387, 403, 403, 423, 423, 447, 447, 470, 470, 682, 682, 709, 709, 726, 726, 748, 748, 787, 787, 812, 812], "q = (1/2, 1/2, 1/2)": [60, 60, 65, 65, 73, 73, 90, 90, 94, 94, 102, 102, 118, 118, 130, 130, 136, 136, 156, 156, 160, 160, 165, 165, 184, 184, 196, 196, 218, 218, 223, 223, 247, 247, 284, 284, 379, 379, 379, 379, 413, 413, 419, 419, 448, 448, 468, 468, 684, 684, 712, 712, 724, 724, 753, 753, 788, 788, 809, 809]}, "dispersion_cm-1": {"(ζ, 0, 0)": {"ζ = 0": [0, 0, 0, 39, 57, 70, 82, 84, 91, 94, 106, 116, 117, 126, 127, 134, 136, 136, 153, 154, 163, 175, 187, 187, 196, 198, 200, 206, 207, 217, 219, 219, 244, 262, 265, 271, 375, 379, 384, 394, 401, 415, 423, 432, 434, 455, 461, 468, 686, 699, 703, 720, 726, 732, 737, 746, 787, 797, 799, 814], "ζ = 1/4*": [23, 32, 38, 45, 65, 70, 80, 84, 90, 96, 97, 112, 121, 121, 123, 129, 133, 145, 146, 154, 166, 171, 175, 185, 192, 193, 203, 206, 213, 216, 216, 222, 247, 252, 275, 279, 376, 382, 382, 393, 401, 410, 424, 434, 435, 453, 462, 468, 690, 702, 706, 717, 726, 728, 728, 745, 787, 797, 799, 814], "ζ = 1/2": [36, 39, 47, 57, 65, 68, 77, 81, 96, 98, 102, 114, 114, 119, 121, 123, 128, 141, 147, 157, 163, 170, 178, 179, 182, 192, 199, 209, 213, 215, 221, 227, 246, 247, 279, 287, 377, 379, 390, 392, 394, 407, 424, 436, 437, 450, 462, 468, 692, 707, 709, 715, 718, 721, 734, 738, 788, 797, 799, 814]}, "(0, ζ, 0)": {"ζ = 0": [0, 0, 0, 39, 57, 70, 82, 82, 84, 91, 103, 107, 117, 126, 127, 133, 134, 136, 140, 156, 163, 175, 178, 187, 187, 196, 206, 207, 208, 215, 219, 219, 259, 264, 265, 271, 379, 384, 386, 394, 401, 412, 423, 433, 438, 452, 455, 461, 689, 699, 708, 720, 726, 735, 737, 755, 787, 799, 799, 821], "ζ = 1/4*": [5, 29, 29, 50, 61, 62, 79, 80, 92, 99, 106, 111, 121, 125, 128, 134, 134, 137, 145, 147, 169, 171, 178, 180, 186, 190, 204, 206, 208, 215, 221, 221, 249, 252, 275, 276, 376, 380, 388, 393, 403, 409, 421, 427, 442, 451, 460, 465, 690, 698, 710, 716, 728, 737, 744, 754, 785, 789, 807, 819], "ζ = 1/2": [10, 10, 44, 44, 69, 69, 85, 85, 96, 96, 115, 115, 126, 126, 130, 130, 134, 134, 153, 153, 160, 160, 179, 179, 185, 185, 203, 203, 211, 211, 222, 222, 244, 244, 278, 278, 376, 376, 390, 390, 406, 406, 421, 421, 447, 447, 466, 466, 694, 694, 713, 713, 734, 734, 753, 753, 782, 782, 813, 813]}, "(0, 0, ζ)": {"ζ = 0": [0, 0, 0, 39, 57, 70, 82, 84, 85, 91, 103, 106, 117, 126, 127, 134, 136, 136, 147, 154, 163, 165, 175, 187, 193, 196, 198, 206, 207, 219, 219, 230, 244, 259, 265, 271, 375, 379, 384, 401, 412, 423, 426, 432, 434, 441, 455, 461, 686, 690, 699, 720, 726, 737, 746, 787, 788, 797, 799, 807], "ζ = 1/4*": [23, 24, 40, 41, 60, 67, 69, 85, 87, 95, 102, 105, 116, 121, 126, 130, 133, 135, 151, 155, 161, 161, 182, 187, 190, 196, 200, 206, 209, 219, 220, 227, 246, 256, 267, 270, 377, 380, 383, 392, 418, 423, 427, 432, 434, 439, 456, 460, 686, 688, 703, 722, 722, 732, 755, 778, 794, 797, 799, 806], "ζ = 1/2": [42, 42, 46, 46, 54, 54, 85, 85, 90, 90, 102, 102, 113, 113, 124, 124, 133, 133, 155, 155, 159, 159, 187, 187, 191, 191, 204, 204, 215, 215, 223, 223, 251, 251, 269, 269, 381, 381, 383, 383, 422, 422, 431, 431, 436, 436, 458, 458, 687, 687, 712, 712, 727, 727, 767, 767, 796, 796, 802, 802]}}, "density_of_states": {"bin_width_cm-1": 50, "percent_of_modes": [4, 12, 15, 12, 12, 4, 0, 7, 9, 4, 0, 0, 0, 3, 9, 5, 3]}, "mean_frequency_cm-1": 322, "mean_frequency_by_element_cm-1": {"Sr": 123, "Se": 260, "O": 409}, "debye_temperature_of_the_mean_frequency_K": 617, "widest_gap_cm-1": 212, "branch_groups": [{"branches": 32, "range_cm-1": [0, 230], "kinetic_energy_percent": {"O": 37, "Sr": 36, "Se": 26}}, {"branches": 4, "range_cm-1": [242, 287], "kinetic_energy_percent": {"O": 87}}, {"branches": 12, "range_cm-1": [374, 470], "kinetic_energy_percent": {"O": 88, "Se": 11}}, {"branches": 12, "range_cm-1": [682, 821], "kinetic_energy_percent": {"O": 84, "Se": 16}}], "zero_point_energy_meV_per_atom": 59.8, "vibrational_free_energy_meV_per_atom": {"50 K": 59, "100 K": 56, "200 K": 42, "298 K": 20, "600 K": -85, "1000 K": -279}, "vibrational_entropy_J_per_K_mol_atoms": {"50 K": 3.0, "100 K": 8.5, "200 K": 18.0, "298 K": 25.3, "600 K": 40.4, "1000 K": 52.6}, "isochoric_heat_capacity_J_per_K_mol_atoms": {"50 K": 5.2, "100 K": 10.7, "200 K": 16.6, "298 K": 19.7, "600 K": 23.2, "1000 K": 24.3}, "isochoric_specific_heat_at_298_K_J_per_g_K": 0.459, "mean_on_site_force_constant_N_per_m": {"Sr": 100, "Se": 568, "O": 211}, "rms_displacement_along_one_axis_at_298_K_Å": null, "rms_displacement_along_one_axis_at_0_K_Å": null, "rms_displacement_by_axis_at_298_K_Å": null}, "measured": ["Measured on SrSeO3 (phase not stated): standard entropy 104.66 J/(mol K) (298.15 K, derived from Gibbs energy and enthalpy).", "Measured on SrSeO3 (phase not stated): standard entropy 104.7 J/(mol K) (single crystal, 298.15 K, derived from solubility product and reaction enthalpy, uncertainty 14.6, solubility and calorimetry)."], "ground_state": {"method": "r²SCAN+rVV10", "program": "dft", "energy_above_hull_meV_per_atom": 71, "magnetic_order": "none"}, "notes_on_the_results": {"notes": ["The mode of 10 cm⁻¹ at q = (0, 1/2, 0) is within the calculation's noise of zero, and so might be imaginary.", "The zone's boundary is listed only where a wave doubles the cell. The softest mode there has 51% of its kinetic energy on Sr, 30% on O and 19% on Se. O moves furthest.", "A mode at Γ or on the zone's boundary is too soft, beside the calculation's noise, to be sure of its frequency or that it's real, so the displacements are unsettled and may be far off, and the sums at 50 to 200 K are less sure than the rest.", "The remaining notes are on the crystal's structure and ground state.", "The crystal's relaxation moved far from the starting structure.", "The crystal's strongest bonds, judged by their lengths, formed layers before its relaxation, and now form a three-dimensional network.", "The crystal lies 71 meV per atom above another structure of this formula, a measured one (COD 2213989) in space group P2_1/m."]}, "run_times": {"this_property": ["r²SCAN+rVV10 single point, 33 runs (20 atoms, 32 k-points): 33 to 46 s each on 4 vCPUs (Intel Xeon), summing to 22 min.", "r²SCAN+rVV10 single point, 108 runs (40 atoms, 16 k-points): 13 to 41 s each on 16 vCPUs (Intel Xeon), summing to 41 min.", "r²SCAN DFPT permittivity and Born charges with their ground state (20 atoms, 36 k-points, further k-points of its own for the field's response): 15 s on 16 vCPUs (Intel Xeon).", "phonopy, phonon spectrum and thermal properties from given force constants (20 atoms): 4 s on 4 vCPUs (AMD EPYC).", "phonopy, phonon density of states from given force constants (20 atoms): 2 s on 4 vCPUs (AMD EPYC).", "phonopy, phonon dispersion from given force constants (20 atoms): 1 s on 4 vCPUs (AMD EPYC).", "Together these used 13 vCPU-hours."]}}